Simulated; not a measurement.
{"formula": "MgCrN2", "space_group": "P6_3/mmc", "property": "magnetic ordering temperature, exchange couplings and magnons", "method": {"name": "r²SCAN linear response, with a classical Monte Carlo", "program": "The DFT code and UppASD 6.0.2"}, "notes": ["These values belong to the calculated collinear order, which may well not be the real one, and another order would have others.", "The spins are turned slightly, with all the electrons free to relax, and the energy is mapped on E = −Σ J e·e over pairs of unit vectors, so a positive J favours parallel spins.", "The model leaves out anisotropy, which can hold a collinear order against a small gain.", "The Curie–Weiss temperature is much rougher than an ordering temperature, and can have the wrong sign where couplings compete.", "A coupling's neighbours are the number of such pairs that an atom of its first site has, on average.", "With the same couplings, quantum spins S would have mean-field and Curie–Weiss temperatures (S + 1)/S times as large as these classical ones.", "The remaining notes are on the crystal's structure and ground state.", "A non-collinear magnetic order, of which none was calculated, may be lower.", "r²SCAN can choose the wrong magnetic order, or give one to a crystal that really has none."], "caution": "Some of these results are doubtful; see the notes after them.", "structure": {"cell": {"a": 2.801, "c": 10.203}, "sites": [["Mg", "2a", 0, 0, 0], ["Cr", "2c", "1/3", "2/3", 0.25], ["N", "4f", "1/3", "2/3", 0.634]], "relaxed_in": "r²SCAN", "starting_structure": "a calculated one from the Open Quantum Materials Database"}, "values": {"neel_temperature_K": null, "mean_field_temperature_K": null, "curie_weiss_temperature_K": -1520, "model_keeps_the_order": false, "magnon_bandwidth_meV": null, "mean_spins_with_what_they_induce_μB": {"Cr": 0.59}, "chief_couplings": [{"pair": "Cr–Cr", "distance_Å": 2.8, "neighbours": 2, "spins": "opposed", "J_meV": -64.4}, {"pair": "Cr–Cr", "distance_Å": 2.8, "neighbours": 4, "spins": "half opposed", "J_meV": -45.4}, {"pair": "Cr–Cr", "distance_Å": 4.85, "neighbours": 2, "spins": "opposed", "J_meV": -11.5}, {"pair": "Cr–Cr", "distance_Å": 4.85, "neighbours": 4, "spins": "parallel", "J_meV": -7.2}, {"pair": "Cr–Cr", "distance_Å": 5.35, "neighbours": 2, "spins": "parallel", "J_meV": 0.48}, {"pair": "Cr–Cr", "distance_Å": 5.35, "neighbours": 2, "spins": "opposed", "J_meV": 0.31}, {"pair": "Cr–Cr", "distance_Å": 5.35, "neighbours": 2, "spins": "parallel", "J_meV": 0.09}, {"pair": "Cr–Cr", "distance_Å": 5.6, "neighbours": 4, "spins": "half opposed", "J_meV": -5.0}, {"pair": "Cr–Cr", "distance_Å": 5.6, "neighbours": 2, "spins": "opposed", "J_meV": -0.5}]}, "ground_state": {"method": "r²SCAN", "program": "dft", "energy_above_hull_meV_per_atom": 54, "magnetic_order": "antiferromagnetic"}, "notes_on_the_results": {"notes": ["The state that began with all its spins parallel has lost its moments, and lies 33 meV per spin above this order in r²SCAN, which is far less than parallel spins do in the model. So its spins don't follow the model, and none of these values can be relied on.", "In this calculation it is an insulator, with a gap of 0.42 eV. That is judged on a k-mesh, between whose points so narrow a gap may close.", "All of one atom's couplings add up to: Cr +130 meV. In such a sum each counts as positive where it favours this order. The model fades them out between 7 and 14 Å, and each sum is of the faded ones, though the chief couplings are given whole. Pairs that the crystal's symmetry relates have different couplings in this order, which no Heisenberg model on a rigid lattice would give. The couplings are therefore averaged for all but the magnons, and then add up to: Cr +90.9 meV. In the model, parallel spins lie 242 meV per spin above this order, with the structure held.", "Cooled in UppASD, the model ends in a spiral or canted state, 13 meV per spin below this order. That gain is 22.3% of the cooled state's energy. In that state the Cr–Cr pairs at 2.80 Å that are parallel in this order have a mean cosine of −0.50, and the Cr–Cr pairs at 2.80 Å that are opposed in this order have a mean cosine of −0.50.", "In a classical Monte Carlo (UppASD) the cooled state orders at 82 K, against 453 K in mean field. Since that state isn't the collinear order that was calculated, neither of its temperatures is given as a value. Couplings from small turns may not hold so far from the calculated order, so they suggest only that turning some spins would lower it. In one direction its order has next to no stiffness, since its layers or chains are hardly coupled or since couplings cancel, and a lone layer or chain of such spins never quite orders. So the Monte Carlo's figure is only an estimate: the temperature at which the order spreads across the finite sample that was simulated, or across one of its layers. Whether and where the real crystal orders would depend on its anisotropy and on quantum fluctuations, which are left out.", "The response is on a k-mesh of 108 points, with a smearing of 0.05 eV.", "For Cr, Mn, Fe and Ni, r²SCAN's couplings are usually too strong (judging by Alaei et al., arXiv:2504.15764). Classical spins order too low, which partly hides that in the temperature.", "The remaining notes are on the crystal's structure and ground state.", "Another structure of this formula, one built by analogy with a form of MgMnN₂, in space group C2/m, lies 19 meV per atom below the crystal.", "Without a U, the gap in r²SCAN of a compound with moments on an open d shell can be several times too narrow."]}, "run_times": {"this_property": ["r²SCAN single point (32 atoms, 60 k-points, spin-polarised, light settings): 7 s on 16 vCPUs (AMD EPYC).", "r²SCAN single point with exchange couplings (32 atoms, 108 k-points, spin-polarised): 8.4 min on 16 vCPUs (Intel Xeon).", "UppASD, classical Heisenberg Monte Carlo temperature scan with the model's ground state and spin waves (8 spins and 1,256 couplings per cell, supercells of some thousands of spins): 12 min on 2 vCPUs (AMD EPYC).", "Together these used 2.7 vCPU-hours."]}}